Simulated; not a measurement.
{"formula": "La3In2Al4", "space_group": "C2/m", "property": "orbital make-up of the electronic states", "method": {"name": "r²SCAN, with Löwdin's projections of the states", "program": "our DFT code", "known_error": "In our tests on 61 crystals, our DFT code and VASP agreed within 0.05 eV on a centre and 1 point on a share nine times in ten, but another choice of orbitals often changes a share by 10 to 60% of itself, and typically moves a centre by 0.1 eV, or by 0.3 for an early metal's d and 0.7 for a metal's p."}, "notes": ["Our DFT code projects the states on free atoms' orbitals, made orthogonal by Löwdin's method, and our own script averages over energy, so counts and shares are approximate.", "A shell's centre is the mean energy of the middle 80% of its filled states, over all its element's atoms, and its marks are the means around their 10% and 90% points. Its count includes its share of the bonds, so a formally empty shell has one too.", "Energies are from the Fermi level, and states are counted down to −12 eV, or −17 for La 5d, In 5s, In 5p and Al 3p. A shell may have gaps between its marks, so its centre is a mean and needn't be a level. Weight in a distant band can pull a mark far out, and the centre too.", "Densities of states are of both spins, and are converged to about 5%, except beside narrow peaks and in dips. Those at the Fermi level are averaged over about 0.1 eV, so beside a steep edge they take in its tail.", "The rest of the states lies in shells that aren't named, such as most elements' outer s, or in no orbital, as between the atoms. Most metals' empty p shells aren't projected on, so their neighbours' counts and shares take in part of that weight.", "The d shell of La is wide enough to take in part of the neighbours' states, so its weight in the filled states and at the Fermi level can be too high.", "The f shell of La is empty in the free atom, so its count is mixed in from other states, and its weight in the filled states and at the Fermi level depends much on the projection.", "These states are calculated without spin–orbit coupling, which would split In 5p."], "structure": {"cell": {"a": 11.986, "b": 4.548, "c": 9.081, "beta": 101.39}, "sites": [["La", "2a", 0, 0, 0], ["La", "4i", 0.3345, 0, 0.3311], ["In", "4i", 0.3869, 0, 0.7222], ["Al", "4i", 0.0531, 0, 0.3919], ["Al", "4i", 0.2738, 0, 0.9478]], "relaxed_in": "r²SCAN", "starting_structure": "a calculated one from the Alexandria database"}, "values": {"filled_shells": {"La 5d": {"electrons_per_atom": 2.0, "centre_eV": -1.48, "lower_mark_eV": -5.5, "upper_mark_eV": -0.2}, "La 4f": {"electrons_per_atom": 0.1, "centre_eV": -1.29, "lower_mark_eV": -4.0, "upper_mark_eV": -0.2}, "In 5s": {"electrons_per_atom": 1.0, "centre_eV": -6.06, "lower_mark_eV": -7.4, "upper_mark_eV": -3.2}, "In 5p": {"electrons_per_atom": 2.3, "centre_eV": -1.95, "lower_mark_eV": -5.3, "upper_mark_eV": -0.5}, "Al 3p": {"electrons_per_atom": 2.2, "centre_eV": -1.99, "lower_mark_eV": -5.6, "upper_mark_eV": -0.5}}, "states_at_the_fermi_level_per_eV_per_atom": 0.5, "mean_states_per_eV_per_atom_in_ranges_from_the_fermi_level": {"−1.5 to 0 eV": 0.79, "−0.3 to 0 eV": 0.56, "0 to 0.3 eV": 0.49, "0 to 1.5 eV": 0.47}, "shares_at_the_fermi_level_percent": {"La 5d": 61, "Al 3p": 22, "In 5p": 9, "La 4f": 4, "In 5s": 1, "the rest": 4}, "states_at_the_fermi_level_per_eV_per_atom_of_its_element": {"La 5d": 0.91, "La 4f": 0.056, "In 5s": 0.011, "In 5p": 0.2, "Al 3p": 0.25}}, "ground_state": {"method": "r²SCAN", "program": "our DFT code", "energy_above_hull_meV_per_atom": 20, "magnetic_order": "none"}, "notes_on_the_results": {"notes": ["Within 1.5 eV of the Fermi level the density of states, per eV and atom and averaged over about 0.1 eV, is highest (1.39) at −0.55 eV. It stays above half of that from −0.97 to −0.28 eV. Within 1.5 eV of the Fermi level it is lowest (0.14) at +0.95 eV."]}, "run_times": {"this_property": ["Our DFT code, r²SCAN single point with density of states (9 atoms, 324 k-points, 2,048-point k-mesh for the density of states): 47 s on 16 vCPUs (AMD EPYC)."]}}